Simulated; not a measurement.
{"series": "HfO2 with n Si on cation sites, in a cell of 32 formula units, stress-free", "what_changes": "the number n", "about": "These values are gathered from the members' own records, and the series may have further members that aren't given here. A pair of members is compared in the methods that have both. The methods disagree on it if two put it in opposite orders, each by more than any stated margin, and it's otherwise too close to tell if one is within that margin. Signs are counted likewise. A percentage is null where the mean size is within the margin. Agreement between methods doesn't show that they're right.", "quantities": [{"quantity": "the monoclinic (P2₁/c) phase's energy over the polar phase's, in meV per formula unit", "methods_and_checks": ["DFT, from structures that the learned potential PET-MAD proposed. Each semilocal functional has its own relaxations, and any other method is a single point on those of r²SCAN+rVV10. The nearest checks against measurements follow, for r²SCAN+rVV10. The tetragonal phase's energy over the monoclinic's at 0 K, against the heats of that change in hot HfO2 and ZrO2: 28% too high on 2 values (mark 30%); the change is 98% off. This missed our marks. Whether the dopants with which one lab found a high remanent polarisation (Y, La, Sr, Ba, Nd, Sm and Er) favour polar over monoclinic HfO2, at 6.25%, more than those with a low one (Al, Ga, In, Mg, Co and Ni): 42 of 42 pairs go the right way. This met our marks. The order within either group wasn't tested. Which way HfO2's phases move with more Y, Sr, Ba, Mg or Ce, against experiment: 5 of 6 go the right way. This met our marks. The wrong one is Mg's."], "members": [{"member": "n = 0 (Hf32O64)", "r²SCAN+rVV10": -44.2, "r²SCAN": -61.7, "PBEsol": -60.8, "LDA": -49.6, "HSE06": -69.3, "RPA@r²SCAN": -45.1}, {"member": "n = 1 (Hf31SiO64)", "r²SCAN+rVV10": -42.3, "r²SCAN": -59.4, "PBEsol": -58.6, "LDA": -48.8, "HSE06": -68.4}, {"member": "n = 2 (Hf30Si2O64)", "r²SCAN+rVV10": -41.4, "r²SCAN": -57.9, "PBEsol": -53.2, "LDA": -43.1, "HSE06": -67.7}, {"member": "n = 3 (Hf29Si3O64)", "note": "The polar phase isn't kept in r²SCAN. Its own record lists a doubt. The cell that is listed as the polar phase is strongly distorted, and lies 28% of the way to the tetragonal phase. The cell that is listed as the monoclinic phase is strongly distorted, and lies 36% of the way to the tetragonal phase.", "PBEsol": -45.9, "LDA": -37.5, "HSE06": -52.8}, {"member": "n = 4 (Hf28Si4O64)", "note": "No value, as the polar phase relaxed to a structure nearer to the Pbcn phase."}, {"member": "n = 6 (Hf26Si6O64)", "note": "No value, as the polar phase relaxed to a structure nearer to the tetragonal phase."}]}, {"quantity": "the tetragonal (P4₂/nmc) phase's energy over the polar phase's, in meV per formula unit", "methods_and_checks": ["DFT, from structures that the learned potential PET-MAD proposed. Each semilocal functional has its own relaxations, and any other method is a single point on those of r²SCAN+rVV10. The nearest checks against measurements follow, for r²SCAN+rVV10. The tetragonal phase's energy over the monoclinic's at 0 K, against the heats of that change in hot HfO2 and ZrO2: 28% too high on 2 values (mark 30%); the change is 98% off. This missed our marks. Whether the dopants with which one lab found a high remanent polarisation (Y, La, Sr, Ba, Nd, Sm and Er) favour polar over monoclinic HfO2, at 6.25%, more than those with a low one (Al, Ga, In, Mg, Co and Ni): 42 of 42 pairs go the right way. This met our marks. The order within either group wasn't tested. Which way HfO2's phases move with more Y, Sr, Ba, Mg or Ce, against experiment: 5 of 6 go the right way. This met our marks. The wrong one is Mg's."], "members": [{"member": "n = 0 (Hf32O64)", "r²SCAN+rVV10": 81.3, "r²SCAN": 82.7, "PBEsol": 75.3, "LDA": 68.3, "HSE06": 77.2, "RPA@r²SCAN": 74.4}, {"member": "n = 1 (Hf31SiO64)", "note": "Its own record lists a doubt. Of the Hf and Zr that could have eight bonds in the tetragonal cell, fewer keep them in r²SCAN (32%) than in r²SCAN+rVV10 (100%). So that cell has distorted there, and part of the difference between the functionals is one of structure.", "r²SCAN+rVV10": 28.1, "PBEsol": 30.4, "LDA": 22.6, "HSE06": 25.5}, {"member": "n = 2 (Hf30Si2O64)", "note": "Its own record lists a doubt. The cell that is listed as tetragonal is so only on average. It has distorted with the cell's own period, and only 60% of the Hf and Zr that could have eight bonds keep them. An undistorted tetragonal phase would lie higher.", "r²SCAN+rVV10": -13.3, "r²SCAN": -11.7, "PBEsol": -5.4, "LDA": -10.3, "HSE06": -14.2}, {"member": "n = 3 (Hf29Si3O64)", "note": "The polar phase isn't kept in r²SCAN. Its own record lists a doubt. The cell that is listed as the polar phase is strongly distorted, and lies 28% of the way to the tetragonal phase. The cell that is listed as tetragonal is so only on average. It has distorted with the cell's own period, and only 52% of the Hf and Zr that could have eight bonds keep them. An undistorted tetragonal phase would lie higher.", "PBEsol": -35.0, "LDA": -38.3, "HSE06": -48.3}, {"member": "n = 4 (Hf28Si4O64)", "note": "No value, as the polar phase relaxed to a structure nearer to the Pbcn phase."}, {"member": "n = 6 (Hf26Si6O64)", "note": "No value, as the polar phase relaxed to a structure nearer to the tetragonal phase."}]}, {"quantity": "the polar phase's gap, in eV", "methods_and_checks": ["DFT, from structures that the learned potential PET-MAD proposed. Each semilocal functional has its own relaxations, and any other method is a single point on those of r²SCAN+rVV10. The gap counts a defect's level. The nearest checks against measurements follow. The HSE06 gap, against a film of Hf0.5Zr0.5O2: 6% too high on 1 value (mark 10%). This met our marks."], "members": [{"member": "n = 0 (Hf32O64)", "r²SCAN+rVV10": 4.98, "r²SCAN": 4.98, "PBEsol": 4.38, "LDA": 4.37, "HSE06": 6.14, "G₀W₀@r²SCAN": 6.47}, {"member": "n = 1 (Hf31SiO64)", "r²SCAN+rVV10": 4.9, "r²SCAN": 4.93, "PBEsol": 4.3, "LDA": 4.27, "HSE06": 6.07}, {"member": "n = 2 (Hf30Si2O64)", "r²SCAN+rVV10": 4.91, "r²SCAN": 4.94, "PBEsol": 4.33, "LDA": 4.29, "HSE06": 6.09}, {"member": "n = 3 (Hf29Si3O64)", "note": "The polar phase isn't kept in r²SCAN. Its own record lists a doubt. The cell that is listed as the polar phase is strongly distorted, and lies 28% of the way to the tetragonal phase.", "r²SCAN+rVV10": 4.99, "PBEsol": 4.4, "LDA": 4.33, "HSE06": 6.17}, {"member": "n = 4 (Hf28Si4O64)", "note": "No value, as the polar phase relaxed to a structure nearer to the Pbcn phase."}, {"member": "n = 6 (Hf26Si6O64)", "note": "No value, as the polar phase relaxed to a structure nearer to the tetragonal phase."}], "agreement": {"margin": 0.03, "all methods": {"on_each_member's_sign": {"agree": 4, "disagree": 0}, "on_each_pair's_order": {"agree": 4, "disagree": 0, "too_close_to_tell": 2}}, "PBEsol against r²SCAN+rVV10": {"on_each_member's_sign": {"agree": 4, "disagree": 0}, "on_each_pair's_order": {"agree": 4, "disagree": 0, "too_close_to_tell": 2}, "mean_difference": -0.593, "mean_absolute_difference_as_percent_of_the_mean_size": 12.0, "mean_absolute_difference_in_changes_between_members_as_percent_of_their_mean_size": 20.6}, "LDA against r²SCAN+rVV10": {"on_each_member's_sign": {"agree": 4, "disagree": 0}, "on_each_pair's_order": {"agree": 4, "disagree": 0, "too_close_to_tell": 2}, "mean_difference": -0.63, "mean_absolute_difference_as_percent_of_the_mean_size": 12.7, "mean_absolute_difference_in_changes_between_members_as_percent_of_their_mean_size": 47.1}, "HSE06 against r²SCAN+rVV10": {"on_each_member's_sign": {"agree": 4, "disagree": 0}, "on_each_pair's_order": {"agree": 4, "disagree": 0, "too_close_to_tell": 2}, "mean_difference": 1.17, "mean_absolute_difference_as_percent_of_the_mean_size": 23.7, "mean_absolute_difference_in_changes_between_members_as_percent_of_their_mean_size": 20.6}, "r²SCAN against r²SCAN+rVV10": {"on_each_member's_sign": {"agree": 3, "disagree": 0}, "on_each_pair's_order": {"agree": 2, "disagree": 0, "too_close_to_tell": 1}, "mean_difference": 0.02, "mean_absolute_difference_as_percent_of_the_mean_size": 0.4, "mean_absolute_difference_in_changes_between_members_as_percent_of_their_mean_size": 37.5}}}, {"quantity": "the barrier to uniform reversal by the tetragonal structure, in meV per formula unit", "methods_and_checks": ["DFT, from structures that the learned potential PET-MAD proposed. Each semilocal functional has its own relaxations, and any other method is a single point on those of r²SCAN+rVV10. A barrier is its top over the starting state, so it leaves out the larger climb from any lower structure on the way. Barriers have no measured values. The nearest checks against measurements follow, for r²SCAN+rVV10. The steepest slope of a uniform reversal's energy against its polarisation, on the route where it's least, against the coercive fields along c of (111) HfO2 films with Ce, Y or Zr: 7.7 times as large on 5 values (mark 50%). This missed our marks. Films switch by nuclei and moving walls."], "members": [{"member": "n = 0 (Hf32O64)", "r²SCAN+rVV10": 85.6, "r²SCAN": 84.6, "PBEsol": 79.8, "LDA": 78.9, "HSE06": 80.2, "RPA@r²SCAN": 83.9}, {"member": "n = 1 (Hf31SiO64)", "note": "Its own record lists a doubt. In r²SCAN the band by the tetragonal structure settled on another way than in r²SCAN+rVV10, so its top (40.5 meV per formula unit) isn't counted as this route's barrier.", "r²SCAN+rVV10": 37.8, "PBEsol": 40.2, "LDA": 42.2, "HSE06": 32.4}, {"member": "n = 2 (Hf30Si2O64)", "r²SCAN+rVV10": 33.0, "r²SCAN": 30.8, "PBEsol": 36.6, "LDA": 39.9, "HSE06": 28.5}, {"member": "n = 3 (Hf29Si3O64)", "note": "No value, as the reversed state relaxed to a structure nearer to the tetragonal phase."}, {"member": "n = 4 (Hf28Si4O64)", "note": "No value, as the polar phase relaxed to a structure nearer to the Pbcn phase."}, {"member": "n = 6 (Hf26Si6O64)", "note": "No value, as the polar phase relaxed to a structure nearer to the tetragonal phase."}], "agreement": {"margin": 2.0, "all methods": {"on_each_member's_sign": {"agree": 3, "disagree": 0}, "on_each_pair's_order": {"agree": 3, "disagree": 0}}, "PBEsol against r²SCAN+rVV10": {"on_each_member's_sign": {"agree": 3, "disagree": 0}, "on_each_pair's_order": {"agree": 3, "disagree": 0}, "mean_difference": 0.0667, "mean_absolute_difference_as_percent_of_the_mean_size": 7.5, "mean_absolute_difference_in_changes_between_members_as_percent_of_their_mean_size": 17.9}, "LDA against r²SCAN+rVV10": {"on_each_member's_sign": {"agree": 3, "disagree": 0}, "on_each_pair's_order": {"agree": 3, "disagree": 0}, "mean_difference": 1.53, "mean_absolute_difference_as_percent_of_the_mean_size": 11.5, "mean_absolute_difference_in_changes_between_members_as_percent_of_their_mean_size": 25.9}, "HSE06 against r²SCAN+rVV10": {"on_each_member's_sign": {"agree": 3, "disagree": 0}, "on_each_pair's_order": {"agree": 3, "disagree": 0}, "mean_difference": -5.1, "mean_absolute_difference_as_percent_of_the_mean_size": 9.8, "mean_absolute_difference_in_changes_between_members_as_percent_of_their_mean_size": 1.7}, "r²SCAN against r²SCAN+rVV10": {"on_each_member's_sign": {"agree": 2, "disagree": 0}, "on_each_pair's_order": {"agree": 1, "disagree": 0}, "mean_difference": -1.6, "mean_absolute_difference_as_percent_of_the_mean_size": 2.7, "mean_absolute_difference_in_changes_between_members_as_percent_of_their_mean_size": 2.3}}}, {"quantity": "the barrier to uniform reversal across the cation planes, in meV per formula unit", "methods_and_checks": ["DFT, from structures that the learned potential PET-MAD proposed. Each semilocal functional has its own relaxations, and any other method is a single point on those of r²SCAN+rVV10. A barrier is its top over the starting state, so it leaves out the larger climb from any lower structure on the way. Barriers have no measured values. The nearest checks against measurements follow, for r²SCAN+rVV10. The steepest slope of a uniform reversal's energy against its polarisation, on the route where it's least, against the coercive fields along c of (111) HfO2 films with Ce, Y or Zr: 7.7 times as large on 5 values (mark 50%). This missed our marks. Films switch by nuclei and moving walls."], "members": [{"member": "n = 0 (Hf32O64)", "r²SCAN+rVV10": 167.7, "r²SCAN": 182.0, "PBEsol": 170.5, "LDA": 166.2, "HSE06": 200.1, "RPA@r²SCAN": 180.2}, {"member": "n = 1 (Hf31SiO64)", "r²SCAN+rVV10": 180.1, "r²SCAN": 192.7, "PBEsol": 176.6, "LDA": 170.1, "HSE06": 209.4}, {"member": "n = 2 (Hf30Si2O64)", "r²SCAN+rVV10": 191.3, "r²SCAN": 201.0, "PBEsol": 192.0, "LDA": 172.4, "HSE06": 215.5}, {"member": "n = 3 (Hf29Si3O64)", "note": "No value, as the reversed state relaxed to a structure nearer to the tetragonal phase."}, {"member": "n = 4 (Hf28Si4O64)", "note": "No value, as the polar phase relaxed to a structure nearer to the Pbcn phase."}, {"member": "n = 6 (Hf26Si6O64)", "note": "No value, as the polar phase relaxed to a structure nearer to the tetragonal phase."}], "agreement": {"margin": 2.0, "all methods": {"on_each_member's_sign": {"agree": 3, "disagree": 0}, "on_each_pair's_order": {"agree": 3, "disagree": 0}}, "r²SCAN against r²SCAN+rVV10": {"on_each_member's_sign": {"agree": 3, "disagree": 0}, "on_each_pair's_order": {"agree": 3, "disagree": 0}, "mean_difference": 12.2, "mean_absolute_difference_as_percent_of_the_mean_size": 6.8, "mean_absolute_difference_in_changes_between_members_as_percent_of_their_mean_size": 19.5}, "PBEsol against r²SCAN+rVV10": {"on_each_member's_sign": {"agree": 3, "disagree": 0}, "on_each_pair's_order": {"agree": 3, "disagree": 0}, "mean_difference": 0.0, "mean_absolute_difference_as_percent_of_the_mean_size": 1.3, "mean_absolute_difference_in_changes_between_members_as_percent_of_their_mean_size": 26.7}, "LDA against r²SCAN+rVV10": {"on_each_member's_sign": {"agree": 3, "disagree": 0}, "on_each_pair's_order": {"agree": 3, "disagree": 0}, "mean_difference": -10.1, "mean_absolute_difference_as_percent_of_the_mean_size": 5.6, "mean_absolute_difference_in_changes_between_members_as_percent_of_their_mean_size": 73.7}, "HSE06 against r²SCAN+rVV10": {"on_each_member's_sign": {"agree": 3, "disagree": 0}, "on_each_pair's_order": {"agree": 3, "disagree": 0}, "mean_difference": 28.6, "mean_absolute_difference_as_percent_of_the_mean_size": 15.9}}}, {"quantity": "the barrier on the lowest free path found, in meV per formula unit", "methods_and_checks": ["DFT, from structures that the learned potential PET-MAD proposed. Each semilocal functional has its own relaxations, and any other method is a single point on those of r²SCAN+rVV10. A barrier is its top over the starting state, so it leaves out the larger climb from any lower structure on the way. On a free path the rows of atoms needn't reverse in step, so its barrier depends on the cell's size. The main method is r²SCAN+rVV10. The other methods have only the saddle that is highest in the main one. Barriers have no measured values. The nearest checks against measurements follow, for r²SCAN+rVV10. The steepest slope of a uniform reversal's energy against its polarisation, on the route where it's least, against the coercive fields along c of (111) HfO2 films with Ce, Y or Zr: 7.7 times as large on 5 values (mark 50%). This missed our marks. Films switch by nuclei and moving walls."], "members": [{"member": "n = 0 (Hf32O64)", "r²SCAN+rVV10": 60.9, "r²SCAN": 65.4, "PBEsol": 60.0, "LDA": 59.7}, {"member": "n = 1 (Hf31SiO64)", "r²SCAN+rVV10": 31.7, "r²SCAN": 28.8, "PBEsol": 34.4, "LDA": 35.0, "HSE06": 26.2}, {"member": "n = 2 (Hf30Si2O64)", "note": "Its own record lists a doubt. In PET-MAD the free path passes through a structure 20 meV per formula unit below both polar states. The barrier that is given counts from the start, and the climb out of that structure is larger.", "r²SCAN+rVV10": 11.9, "r²SCAN": 14.2, "PBEsol": 17.1, "LDA": 12.5}, {"member": "n = 3 (Hf29Si3O64)", "note": "No value, for a reason that its own record gives."}, {"member": "n = 4 (Hf28Si4O64)", "note": "No value, as the polar phase relaxed to a structure nearer to the Pbcn phase."}, {"member": "n = 6 (Hf26Si6O64)", "note": "No value, as the polar phase relaxed to a structure nearer to the tetragonal phase."}]}, {"quantity": "the polarisation that reverses by the tetragonal structure, in μC/cm²", "methods_and_checks": ["DFT, from structures that the learned potential PET-MAD proposed. Each semilocal functional has its own relaxations, and any other method is a single point on those of r²SCAN+rVV10. The nearest checks against measurements follow, for r²SCAN+rVV10. The polarisation by the tetragonal route, against spontaneous ones inferred from Y-doped HfO2 films: 12% off on 3 values (mark 20%). This met our marks. That polarisation, against √3 times the remanent one of (111) HfO2 films with Ce, Y or Zr: 2.1 times as large on 5 values (mark 20%); the changes are 46% off; 2 of 2 go the right way. This missed our marks. A remanent value counts only the part of a film that is polar and switches."], "members": [{"member": "n = 0 (Hf32O64)", "r²SCAN+rVV10": 53.9, "r²SCAN": 52.2, "PBEsol": 54.4, "LDA": 56.9}, {"member": "n = 1 (Hf31SiO64)", "r²SCAN+rVV10": 48.9, "r²SCAN": 46.4, "PBEsol": 49.4, "LDA": 52.3}, {"member": "n = 2 (Hf30Si2O64)", "r²SCAN+rVV10": 42.6, "r²SCAN": 39.3, "PBEsol": 43.6, "LDA": 47.1}, {"member": "n = 3 (Hf29Si3O64)", "note": "No value, as the reversed state relaxed to a structure nearer to the tetragonal phase."}, {"member": "n = 4 (Hf28Si4O64)", "note": "No value, as the polar phase relaxed to a structure nearer to the Pbcn phase."}, {"member": "n = 6 (Hf26Si6O64)", "note": "No value, as the polar phase relaxed to a structure nearer to the tetragonal phase."}], "agreement": {"margin": 0.3, "all methods": {"on_each_member's_sign": {"agree": 3, "disagree": 0}, "on_each_pair's_order": {"agree": 3, "disagree": 0}}, "r²SCAN against r²SCAN+rVV10": {"on_each_member's_sign": {"agree": 3, "disagree": 0}, "on_each_pair's_order": {"agree": 3, "disagree": 0}, "mean_difference": -2.5, "mean_absolute_difference_as_percent_of_the_mean_size": 5.2, "mean_absolute_difference_in_changes_between_members_as_percent_of_their_mean_size": 14.2}, "PBEsol against r²SCAN+rVV10": {"on_each_member's_sign": {"agree": 3, "disagree": 0}, "on_each_pair's_order": {"agree": 3, "disagree": 0}, "mean_difference": 0.667, "mean_absolute_difference_as_percent_of_the_mean_size": 1.4, "mean_absolute_difference_in_changes_between_members_as_percent_of_their_mean_size": 4.4}, "LDA against r²SCAN+rVV10": {"on_each_member's_sign": {"agree": 3, "disagree": 0}, "on_each_pair's_order": {"agree": 3, "disagree": 0}, "mean_difference": 3.63, "mean_absolute_difference_as_percent_of_the_mean_size": 7.5, "mean_absolute_difference_in_changes_between_members_as_percent_of_their_mean_size": 13.3}}}, {"quantity": "the polarisation that reverses across the cation planes, in μC/cm²", "methods_and_checks": ["DFT, from structures that the learned potential PET-MAD proposed. Each semilocal functional has its own relaxations, and any other method is a single point on those of r²SCAN+rVV10. The nearest checks against measurements follow, for r²SCAN+rVV10. The polarisation by the tetragonal route, against spontaneous ones inferred from Y-doped HfO2 films: 12% off on 3 values (mark 20%). This met our marks. That polarisation, against √3 times the remanent one of (111) HfO2 films with Ce, Y or Zr: 2.1 times as large on 5 values (mark 20%); the changes are 46% off; 2 of 2 go the right way. This missed our marks. A remanent value counts only the part of a film that is polar and switches."], "members": [{"member": "n = 0 (Hf32O64)", "r²SCAN+rVV10": 68.2, "r²SCAN": 69.3, "PBEsol": 67.7, "LDA": 67.4}, {"member": "n = 1 (Hf31SiO64)", "r²SCAN+rVV10": 73.3, "r²SCAN": 74.9, "PBEsol": 72.9, "LDA": 72.1}, {"member": "n = 2 (Hf30Si2O64)", "r²SCAN+rVV10": 81.0, "r²SCAN": 83.2, "PBEsol": 80.2, "LDA": 79.0}, {"member": "n = 3 (Hf29Si3O64)", "note": "No value, as the reversed state relaxed to a structure nearer to the tetragonal phase."}, {"member": "n = 4 (Hf28Si4O64)", "note": "No value, as the polar phase relaxed to a structure nearer to the Pbcn phase."}, {"member": "n = 6 (Hf26Si6O64)", "note": "No value, as the polar phase relaxed to a structure nearer to the tetragonal phase."}], "agreement": {"margin": 0.3, "all methods": {"on_each_member's_sign": {"agree": 3, "disagree": 0}, "on_each_pair's_order": {"agree": 3, "disagree": 0}}, "r²SCAN against r²SCAN+rVV10": {"on_each_member's_sign": {"agree": 3, "disagree": 0}, "on_each_pair's_order": {"agree": 3, "disagree": 0}, "mean_difference": 1.63, "mean_absolute_difference_as_percent_of_the_mean_size": 2.2, "mean_absolute_difference_in_changes_between_members_as_percent_of_their_mean_size": 8.6}, "PBEsol against r²SCAN+rVV10": {"on_each_member's_sign": {"agree": 3, "disagree": 0}, "on_each_pair's_order": {"agree": 3, "disagree": 0}, "mean_difference": -0.567, "mean_absolute_difference_as_percent_of_the_mean_size": 0.8, "mean_absolute_difference_in_changes_between_members_as_percent_of_their_mean_size": 3.1}, "LDA against r²SCAN+rVV10": {"on_each_member's_sign": {"agree": 3, "disagree": 0}, "on_each_pair's_order": {"agree": 3, "disagree": 0}, "mean_difference": -1.33, "mean_absolute_difference_as_percent_of_the_mean_size": 1.8, "mean_absolute_difference_in_changes_between_members_as_percent_of_their_mean_size": 9.4}}}]}